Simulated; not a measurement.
{"property": "migration barrier, by several methods", "host": "BN", "host_structure": "hexagonal", "defect": "interstitial Ti", "charge": 2, "unpaired_electrons": 2, "definition": "The highest point of the lowest path that was found on which the guest can travel without end in at least one direction, counted from the defect's lowest form (a form is a relaxed local minimum), at a fixed charge and spin. As for diffusion in equilibrium, the path needn't pass through that form, though a guest that starts there has to get out of it first. The guest may take a host atom's site while that atom stays beside it (within 3.3 Å for the lowest form, unless the path has a lower one, and about 4.7 Å on the way, or 0.3 Å more in the larger cell). It leaves out the energy to form the defect, and any trapping at others. That path is r²SCAN's, for travel within the (0 0 1) plane. A rough first look in r²SCAN tried the charges +4, +3 and +2, and set aside +4 and +3, for which it had no lowest form that held its carriers. This one was taken as the only one left. It needn't be the stable one at a given Fermi level.", "in_every_method": "The structures are r²SCAN's, in fixed supercells on the host's measured lattice (Wyckoff, Crystal Structures, volume 1, 1963), and the other methods' values are at those. A method shares the doubts of those that it builds on. There is no zero-point, thermal or spin–orbit term, and the two functionals have no added dispersion term. The number of unpaired electrons is held. A charged cell has a uniform background, and no correction, which would nearly cancel in a barrier.", "check_against_measurements": "Only the two functionals were set against measurements of anything like this defect. The search can miss a lower form or path, which no later method would mend, and a measured barrier can include trapping or be along a harder direction.", "methods": [{"method": "r²SCAN", "program": "dft", "how": "Plane-wave PAW DFT, on the host's measured lattice (Wyckoff, Crystal Structures, volume 1, 1963), with the supercell fixed and all atoms free, but for one far atom in each layer, whose two coordinates along the layer were fixed to keep the layers in register. Forms were relaxed from many starts and joined by climbing-image elastic bands, in r²SCAN at 420 eV, in 128 sites with one mean-value k-point. The search then went on from its low forms and hops in 432 sites with the Γ point. In all it took 56 relaxations and 32 bands in r²SCAN. r²SCAN's barrier is from single points on the deciding structures, at 520 eV with one mean-value k-point. Those runs were made earlier, and aren't among the times below.", "known_error": "It missed 10 loosely measured barriers of interstitials, most in nitrides, by 0.43 eV on average (at worst 1.15 too low).", "barrier_eV": 0.9}, {"method": "HSE06", "program": "dft", "how": "r²SCAN's value, plus the change from r²SCAN to HSE06 in self-consistent single points, in 128 sites at 520 eV with one mean-value k-point.", "known_error": "With its own structures it did about as well as r²SCAN on those.", "barrier_eV": 0.95}, {"method": "RPA+ on r²SCAN's orbitals", "program": "dft", "how": "r²SCAN's value, plus the change from r²SCAN to exact exchange with random-phase correlation and a local short-range correction, evaluated once on r²SCAN's orbitals. That is for the whole cell of 128 sites at 500 eV, without the cores' correlation, at the one k-point (½, ½, 0).", "known_error": "It wasn't checked on this sort of defect, and was no nearer than r²SCAN to other guests' measured barriers. Another k-point moved its change by up to 0.24 eV in a test with a small gap, and by 0.03 or less in four others.", "barrier_eV": 0.85, "each_run_with_its_scf": ["22.2 minutes on 32 vCPUs, with 25 GiB", "25.6 minutes on 32 vCPUs, with 25 GiB"]}, {"method": "RPA+ on HSE06's orbitals", "program": "dft", "how": "HSE06's value, plus the change from HSE06 to exact exchange with random-phase correlation and a local short-range correction, evaluated once on HSE06's orbitals. That is for the whole cell of 128 sites at 500 eV, without the cores' correlation, at the one k-point (½, ½, 0).", "known_error": "It wasn't checked on this sort of defect, and was no nearer than r²SCAN to other guests' measured barriers. Other k-points moved its change by up to 0.05 eV in five hops in Si and Ge.", "barrier_eV": 0.85, "each_run_with_its_scf": ["29.0 minutes on 32 vCPUs, with 31 GiB", "32.5 minutes on 32 vCPUs, with 31 GiB"]}, {"method": "CCSD(T) embedded in RPA+", "program": "dft", "how": "The value in RPA+ on HSE06's orbitals, plus the change when coupled cluster with singles, doubles and perturbative triples replaces it for a region around the defect, in the same cell and at the same k-point. It keeps about 8 to 11 virtual natural orbitals for each occupied one, with an MP2 correction for more. The rest of the crystal stays in RPA+.", "known_error": "It wasn't checked on this sort of defect, and was no nearer than r²SCAN to other guests' measured barriers. A larger region or more virtual orbitals moved it by up to 0.03 eV in five simple closed-shell hops.", "why_null": "It wasn't run, since a region of whole shells, with all the nearest neighbours of the atoms that change, would have over about 33 occupied orbitals, the limit that was set for these machines' memory.", "barrier_eV": null}], "structures": {"about": "r²SCAN's places in the smaller cell, in Å, of the atoms near the change, at the minimum and then at the saddle, where like atoms are paired by nearness. The saddle needn't lie beside the minimum, so the arrows needn't show a single hop, and an atom's periodic image may be nearer to the guest than the place that is shown.", "unit_cell_ang": [[2.504, 0.0, 0.0], [-1.252, 2.169, 0.0], [0.0, 0.0, 6.661]], "supercell_ang": [[10.016, 0.0, 0.0], [-5.008, 8.674, 0.0], [0.0, 0.0, 13.322]], "atoms": ["Ti 0.00 0.00 0.00 → -0.63 -1.08 0.01", "N 0.00 -1.44 -1.81 → 0.03 -1.46 -2.04", "N -1.24 -0.72 1.82 → -1.29 -0.71 2.06", "B -1.28 -0.74 -1.97 → -1.24 -0.72 -2.12", "B 0.00 -1.49 1.93 → -0.01 -1.45 2.13", "N -1.24 0.72 -1.81 → -1.22 0.69 -1.80", "N 1.24 -0.72 1.81 → 1.20 -0.72 1.81", "N 0.00 1.44 1.81 → -0.04 1.46 1.84", "N 1.24 0.72 -1.82 → 1.29 0.71 -1.85", "B -1.29 0.74 1.93 → -1.30 0.77 1.97", "B 1.29 -0.74 -1.93 → 1.32 -0.73 -1.96", "B 0.00 1.49 -1.93 → 0.04 1.44 -1.82", "B 1.28 0.74 1.97 → 1.23 0.75 1.82", "N -2.51 -1.45 -1.85 → -2.45 -1.45 -1.79", "N 0.00 -2.90 1.85 → -0.04 -2.86 1.81", "B 0.00 -2.91 -1.76 → 0.04 -2.94 -1.95", "B -2.52 -1.46 1.77 → -2.57 -1.44 1.98", "B -2.51 -2.90 -1.79 → -2.48 -2.92 -1.80", "N -1.25 -3.61 -1.74 → -1.22 -3.62 -1.81", "B -1.26 -3.62 1.79 → -1.29 -3.61 1.84", "N -2.50 -2.89 1.74 → -2.54 -2.88 1.87"]}, "run_times": ["r²SCAN single point, in the DFT code, 2 runs (129 atoms): 30 s each on 16 vCPUs (AMD EPYC).", "HSE06 single point, in the DFT code, 2 runs (129 atoms): 172 to 200 s each on 16 vCPUs (AMD EPYC).", "RPA+ single point on r²SCAN's orbitals, in the DFT code, 2 runs (129 atoms): 1,334 to 1,535 s each on 32 vCPUs (AMD EPYC).", "RPA+ single point on HSE06's orbitals, in the DFT code, 2 runs (129 atoms): 1,743 to 1,954 s each on 32 vCPUs (AMD EPYC)."]}